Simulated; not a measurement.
{"material": "KTa₀.₅Nb₀.₅O₃/LaGaO₃ on SrTiO₃(001)", "family": "junctions of perovskite oxides", "design": {"substrate": "SrTiO3", "face": "001", "first": "KTa0.5Nb0.5O3", "second": "LaGaO3"}, "junction": "KTa₀.₅Nb₀.₅O₃/LaGaO₃ on SrTiO₃(001)", "structure": "perovskite", "substrate": "SrTiO₃", "face": "(001)", "method": {"program": "dft", "version": "0.2.0 for most permittivities and relaxations of superlattices", "settings": "PAW at 520 eV. Each layer is relaxed in r²SCAN as a strained bulk crystal. Its band edges are those of a dielectric-dependent hybrid, which is PBE0 with its share of exact exchange set once to the inverse of the layer's electronic permittivity in r²SCAN. r²SCAN adds the shifts from a finer k-mesh and from spin–orbit coupling. The potentials at the atoms of an r²SCAN superlattice line up the two layers, whose middles are held while the interfaces relax, and the barriers are the mean of its two interfaces'."}, "check_against_measurements": {"summary": "The barrier for holes was compared with five measured junctions (Schafranek et al., 2011; Treske et al., 2015; Baniecki et al., 2017; Kim et al., 2019; Hoffmann et al., 2026), which are too few for a verdict. Two of the five are photoemission values that their authors think 0.3 and 0.4 eV too small, and two more junctions were left out since laboratories disagree. Its mean error was 0.58 eV in a value, more than the measured values' mean size of 0.34 eV, and 0.43 eV in a change between two junctions, which beats predicting no change (0.73 eV) only through one of the five. Two barriers calculated as 1.1 eV were measured as 0.16 and 0.30 eV, and one calculated as −0.54 eV as 0.15 eV. HSE06, which hadn't been chosen beforehand, did better on the same five, with 0.37 eV in a value and 0.16 eV in a change. The barrier for electrons did worse than predicting no change, with a mean error of 1.2 eV on six junctions, whose values were derived from valence offsets and gaps, or from tunnelling fits that their authors call underestimates (Kim et al., 2017 and 2019; Cho et al., 2021). Alloys and the gaps are unchecked.", "properties": {"barrier for holes": {"bar": "missed, with too few cases, an error in a change of 0.43 eV, against a bar of 0.35 and 0.73 for predicting no change, and an error in a value of 0.58 eV, against a bar of 0.17", "least_change_taken_as_resolved": "0.75 eV"}}, "failed": {"barrier for electrons": "an error in a change of 0.83 eV, against a bar of 0.13 and 0.27 for predicting no change"}}, "warnings": "An alloy is one small ordered cell, the interfaces are undoped, and the atoms don't vibrate. Whether a layer could be grown, or would relax its strain, separate or take another structure, is untested. Each bulk layer keeps a centre of inversion, so a ferroelectric is calculated unpolarised. The superlattice's free planes can polarise. In five junctions with a titanate, barring their moves in the plane changed the r²SCAN line-up by up to 0.05 eV. Relaxed in the DFT code's r²SCAN, eleven alloys' lattice constants lay from 0.1% below to 0.8% above the interpolated ones, so an alloy's strains can be out by that much. Two B cations in equal amounts are in rock-salt order, whose gap may be far from a random alloy's. The layers share an AO plane at one interface and a BO₂ plane at the other, and the barriers are the mean of the two. Those planes leave no charge even where the cations' valences differ, so any electron gas is left out.", "definitions": "The barrier for electrons is the second layer's conduction edge less the first's, and that for holes is the first's valence edge less the second's. Of the four methods, the last is the result, and the only one that the check against measurements speaks of. The substrate only sets the lattice in the plane. Strain is positive under tension, against a lattice that in an alloy is interpolated linearly between calculated ones.", "barriers_from_the_first_layer_into_the_second_eV": {"r²SCAN": {"electrons": 2.285, "holes": -0.227}, "HSE06": {"electrons": 2.337, "holes": -0.174}, "dielectric-dependent hybrid": {"electrons": 2.346, "holes": -0.031}, "that hybrid with spin–orbit coupling": {"electrons": 2.429, "holes": -0.03}}, "calculated_alignment": "between straddling and staggered, as one barrier is under 0.1 eV", "layers": [{"material": "KTa₀.₅Nb₀.₅O₃", "is_an_ordered_model_of_an_alloy": true, "strains_along_the_cell_vectors_in_the_plane_percent": [-2.18, -2.18], "principal_strains_in_the_plane_percent": [-2.18, -2.18], "strain_along_the_growth_percent": 0.86, "mean_bonds_A": {"Ta–O": 1.972, "Nb–O": 1.974}, "mean_B_O_B_angles_degrees": {"in the plane": 179.9, "across the plane": 180.0}, "electronic_permittivity_r2scan": 5.23, "share_of_exact_exchange": 0.191, "orbitals_of_the_edges_r2scan": {"valence": {"O 2p": 0.999}, "conduction": {"Ta 5d": 0.428, "Nb 4d": 0.568}}, "gap_eV": {"r²SCAN": 2.3, "HSE06": 3.226, "dielectric-dependent hybrid": 3.461, "that hybrid with spin–orbit coupling": 3.378}, "structure_before_relaxing_A": {"symbols": ["O", "O", "O", "O", "O", "O", "O", "O", "O", "O", "O", "O", "Ta", "Nb", "Nb", "Ta", "K", "K", "K", "K"], "cell": [[5.524, 0.0, 0.0], [0.0, 5.524, 0.0], [0.0, 0.0, 8.092222]], "positions": [[1.2429, 1.5191, -0.202307], [4.0049, 1.2429, 0.202307], [1.5191, 4.2811, -0.202307], [4.2811, 4.0049, 0.202307], [0.276198, 0.0, 2.023055], [2.485802, 2.762, 2.023055], [1.2429, 1.5191, 4.248418], [4.0049, 1.2429, 3.843804], [1.5191, 4.2811, 4.248418], [4.2811, 4.0049, 3.843804], [-0.276198, 0.0, 6.069166], [3.038198, 2.762, 6.069166], [0.0, 0.0, 0.0], [2.762, 2.762, 0.0], [0.0, 0.0, 4.046111], [2.762, 2.762, 4.046111], [2.762, 0.0, 2.023055], [0.0, 2.762, 2.023055], [2.762, 0.0, 6.069166], [0.0, 2.762, 6.069166]]}, "structure_after_relaxing_A": {"symbols": ["O", "O", "O", "O", "O", "O", "O", "O", "O", "O", "O", "O", "Ta", "Nb", "Nb", "Ta", "K", "K", "K", "K"], "cell": [[5.524, 0.0, 0.0], [0.0, 5.524, 0.0], [0.000159, 0.0, 8.055068]], "positions": [[1.381514, 1.382633, 8.055112], [4.141329, 1.381298, -6.7e-05], [1.382831, 4.142702, 8.055135], [4.142646, 4.141367, -4.4e-05], [-2.8e-05, -3.6e-05, 2.007896], [2.762108, 2.761964, 2.019638], [1.379409, 1.380702, 4.027467], [4.143434, 1.379367, 4.027578], [1.380726, 4.144633, 4.02749], [4.144751, 4.143298, 4.027601], [5.524188, 3.6e-05, 6.047172], [2.762051, 2.762036, 6.03543], [0.0, -0.0, 0.0], [2.762, 2.762, 0.0], [8e-05, -0.0, 4.027534], [2.76208, 2.762, 4.027534], [2.762051, -1.1e-05, 2.01378], [2.8e-05, 2.761989, 2.013754], [2.762108, 1.1e-05, 6.041288], [0.000131, 2.762011, 6.041314]]}}, {"material": "LaGaO₃", "is_an_ordered_model_of_an_alloy": false, "strains_along_the_cell_vectors_in_the_plane_percent": [0.27, 0.27], "principal_strains_in_the_plane_percent": [0.27, 0.27], "strain_along_the_growth_percent": -0.28, "mean_bonds_A": {"Ga–O": 1.982}, "mean_B_O_B_angles_degrees": {"in the plane": 160.0, "across the plane": 157.4}, "electronic_permittivity_r2scan": 4.63, "share_of_exact_exchange": 0.216, "orbitals_of_the_edges_r2scan": {"valence": {"O 2p": 0.932, "La 5p": 0.015, "La 5d": 0.04, "La 4f": 0.008}, "conduction": {"O 2s": 0.251, "O 2p": 0.09, "Ga 4s": 0.512, "La 5s": 0.013, "La 6s": 0.073, "La 5d": 0.052, "La 4f": 0.009}}, "gap_eV": {"r²SCAN": 4.358, "HSE06": 5.389, "dielectric-dependent hybrid": 5.776, "that hybrid with spin–orbit coupling": 5.777}, "structure_before_relaxing_A": {"symbols": ["O", "O", "O", "O", "O", "O", "O", "O", "O", "O", "O", "O", "Ga", "Ga", "Ga", "Ga", "La", "La", "La", "La"], "cell": [[5.524, 0.0, 0.0], [0.0, 5.524, 0.0], [0.0, 0.0, 7.777301]], "positions": [[1.2429, 1.5191, -0.194455], [4.0049, 1.2429, 0.194455], [1.5191, 4.2811, -0.194455], [4.2811, 4.0049, 0.194455], [0.276168, 0.0, 1.944325], [2.485832, 2.762, 1.944325], [1.2429, 1.5191, 4.083106], [4.0049, 1.2429, 3.694196], [1.5191, 4.2811, 4.083106], [4.2811, 4.0049, 3.694196], [-0.276168, 0.0, 5.832976], [3.038168, 2.762, 5.832976], [0.0, 0.0, 0.0], [2.762, 2.762, 0.0], [0.0, 0.0, 3.888651], [2.762, 2.762, 3.888651], [2.762, 0.0, 1.944325], [0.0, 2.762, 1.944325], [2.762, 0.0, 5.832976], [0.0, 2.762, 5.832976]]}, "structure_after_relaxing_A": {"symbols": ["O", "O", "O", "O", "O", "O", "O", "O", "O", "O", "O", "O", "Ga", "Ga", "Ga", "Ga", "La", "La", "La", "La"], "cell": [[5.524, 0.0, 0.0], [0.0, 5.524, 0.0], [0.0, 0.0, 7.768151]], "positions": [[1.249102, 1.516124, 7.479342], [4.011102, 1.245876, 0.288809], [1.512898, 4.278124, 7.479342], [4.274898, 4.007876, 0.288809], [0.384251, 0.051706, 1.942038], [2.377749, 2.813706, 1.942038], [1.249102, 1.516124, 4.172884], [4.011102, 1.245876, 3.595267], [1.512898, 4.278124, 4.172884], [4.274898, 4.007876, 3.595267], [5.139749, -0.051706, 5.826113], [3.146251, 2.710294, 5.826113], [0.0, -0.0, 0.0], [2.762, 2.762, 0.0], [0.0, -0.0, 3.884075], [2.762, 2.762, 3.884075], [2.792411, -0.119571, 1.942038], [-0.030411, 2.642429, 1.942038], [2.731589, 0.119571, 5.826113], [0.030411, 2.881571, 5.826113]]}}], "superlattice": {"thicknesses_A": {"KTa₀.₅Nb₀.₅O₃": 22.2, "LaGaO₃": 25.2}, "atoms_held": [1, 3, 6, 8, 11, 14, 17, 20, 23, 26, 29, 31, 34, 36, 39, 42, 45, 48, 51, 53, 56, 59, 63, 66, 70, 73, 76, 79, 82, 85, 89, 92, 95, 98, 102, 105, 108, 111, 115, 118], "structure_before_relaxing_A": {"symbols": ["O", "O", "O", "O", "O", "O", "O", "O", "O", "O", "O", "O", "O", "O", "O", "O", "O", "O", "O", "O", "O", "O", "O", "O", "O", "O", "O", "O", "O", "O", "O", "O", "O", "Ta", "Ta", "Ta", "Nb", "Nb", "Nb", "Nb", "Nb", "Ta", "Ta", "Ta", "K", "K", "K", "K", "K", "K", "K", "K", "K", "K", "K", "O", "O", "O", "O", "O", "O", "O", "O", "O", "O", "O", "O", "O", "O", "O", "O", "O", "O", "O", "O", "O", "O", "O", "O", "O", "O", "O", "O", "O", "O", "O", "O", "O", "O", "O", "O", "O", "O", "O", "Ga", "Ga", "Ga", "Ga", "Ga", "Ga", "Ga", "Ga", "Ga", "Ga", "Ga", "Ga", "Ga", "La", "La", "La", "La", "La", "La", "La", "La", "La", "La", "La", "La", "La"], "cell": [[5.524, 0.0, 0.0], [0.0, 5.524, 0.0], [0.000437, 0.0, 47.397928]], "positions": [[1.381355, 1.382633, 4.4e-05], [1.381514, 1.382633, 8.055112], [1.381673, 1.382633, 16.11018], [4.141488, 1.381298, 8.055001], [4.141647, 1.381298, 16.110069], [1.382672, 4.142702, 6.7e-05], [1.382831, 4.142702, 8.055135], [1.38299, 4.142702, 16.110203], [4.142805, 4.141367, 8.055024], [4.142964, 4.141367, 16.110092], [5.523972, 5.523964, 2.007896], [0.000131, 5.523964, 10.062964], [0.00029, 5.523964, 18.118032], [2.762108, 2.761964, 2.019638], [2.762267, 2.761964, 10.074706], [2.762426, 2.761964, 18.129774], [1.379409, 1.380702, 4.027467], [1.379568, 1.380702, 12.082535], [1.379727, 1.380702, 20.137603], [4.143434, 1.379367, 4.027578], [4.143593, 1.379367, 12.082646], [4.143752, 1.379367, 20.137714], [1.380726, 4.144633, 4.02749], [1.380885, 4.144633, 12.082558], [1.381044, 4.144633, 20.137626], [4.144751, 4.143298, 4.027601], [4.14491, 4.143298, 12.082669], [4.145069, 4.143298, 20.137737], [0.000188, 3.6e-05, 6.047172], [0.000347, 3.6e-05, 14.10224], [2.762051, 2.762036, 6.03543], [2.76221, 2.762036, 14.090498], [2.762369, 2.762036, 22.145566], [-0.0, 0.0, 0.0], [0.000159, 0.0, 8.055068], [0.000318, 0.0, 16.110136], [2.762159, 2.762, 8.055068], [2.762318, 2.762, 16.110136], [8e-05, 0.0, 4.027534], [0.000239, 0.0, 12.082602], [0.000398, 0.0, 20.13767], [2.76208, 2.762, 4.027534], [2.762239, 2.762, 12.082602], [2.762398, 2.762, 20.13767], [2.762051, 5.523989, 2.01378], [2.76221, 5.523989, 10.068848], [2.762369, 5.523989, 18.123916], [2.8e-05, 2.761989, 2.013754], [0.000187, 2.761989, 10.068822], [0.000346, 2.761989, 18.12389], [2.762108, 1.1e-05, 6.041288], [2.762267, 1.1e-05, 14.096356], [0.000131, 2.762011, 6.041314], [0.00029, 2.762011, 14.096382], [0.000449, 2.762011, 22.15145], [1.249539, 1.516124, 23.804666], [1.249539, 1.516124, 31.572817], [1.249539, 1.516124, 39.340968], [4.011539, 1.245876, 24.382284], [4.011539, 1.245876, 32.150435], [4.011539, 1.245876, 39.918586], [4.011102, 1.245876, 0.288809], [1.513335, 4.278124, 23.804666], [1.513335, 4.278124, 31.572817], [1.513335, 4.278124, 39.340968], [4.275335, 4.007876, 24.382284], [4.275335, 4.007876, 32.150435], [4.275335, 4.007876, 39.918586], [4.274898, 4.007876, 0.288809], [0.384688, 0.051706, 26.035513], [0.384688, 0.051706, 33.803664], [0.384688, 0.051706, 41.571815], [2.378186, 2.813706, 26.035513], [2.378186, 2.813706, 33.803664], [2.378186, 2.813706, 41.571815], [1.249539, 1.516124, 28.266359], [1.249539, 1.516124, 36.03451], [1.249539, 1.516124, 43.802661], [4.011539, 1.245876, 27.688742], [4.011539, 1.245876, 35.456893], [4.011539, 1.245876, 43.225044], [1.513335, 4.278124, 28.266359], [1.513335, 4.278124, 36.03451], [1.513335, 4.278124, 43.802661], [4.275335, 4.007876, 27.688742], [4.275335, 4.007876, 35.456893], [4.275335, 4.007876, 43.225044], [5.140186, 5.472294, 22.151437], [5.140186, 5.472294, 29.919588], [5.140186, 5.472294, 37.687739], [5.140186, 5.472294, 45.45589], [3.146688, 2.710294, 29.919588], [3.146688, 2.710294, 37.687739], [3.146688, 2.710294, 45.45589], [0.000437, -0.0, 24.093475], [0.000437, -0.0, 31.861626], [0.000437, -0.0, 39.629777], [2.762437, 2.762, 24.093475], [2.762437, 2.762, 31.861626], [2.762437, 2.762, 39.629777], [2.762, 2.762, 0.0], [0.000437, -0.0, 27.97755], [0.000437, -0.0, 35.745701], [0.000437, -0.0, 43.513852], [2.762437, 2.762, 27.97755], [2.762437, 2.762, 35.745701], [2.762437, 2.762, 43.513852], [2.792848, 5.404429, 26.035513], [2.792848, 5.404429, 33.803664], [2.792848, 5.404429, 41.571815], [5.494026, 2.642429, 26.035513], [5.494026, 2.642429, 33.803664], [5.494026, 2.642429, 41.571815], [2.732026, 0.119571, 22.151437], [2.732026, 0.119571, 29.919588], [2.732026, 0.119571, 37.687739], [2.732026, 0.119571, 45.45589], [0.030848, 2.881571, 29.919588], [0.030848, 2.881571, 37.687739], [0.030848, 2.881571, 45.45589]]}, "structure_after_relaxing_A": {"symbols": ["O", "O", "O", "O", "O", "O", "O", "O", "O", "O", "O", "O", "O", "O", "O", "O", "O", "O", "O", "O", "O", "O", "O", "O", "O", "O", "O", "O", "O", "O", "O", "O", "O", "Ta", "Ta", "Ta", "Nb", "Nb", "Nb", "Nb", "Nb", "Ta", "Ta", "Ta", "K", "K", "K", "K", "K", "K", "K", "K", "K", "K", "K", "O", "O", "O", "O", "O", "O", "O", "O", "O", "O", "O", "O", "O", "O", "O", "O", "O", "O", "O", "O", "O", "O", "O", "O", "O", "O", "O", "O", "O", "O", "O", "O", "O", "O", "O", "O", "O", "O", "O", "Ga", "Ga", "Ga", "Ga", "Ga", "Ga", "Ga", "Ga", "Ga", "Ga", "Ga", "Ga", "Ga", "La", "La", "La", "La", "La", "La", "La", "La", "La", "La", "La", "La", "La"], "cell": [[5.524, 0.0, 0.0], [0.0, 5.524, 0.0], [0.000437, 0.0, 47.397928]], "positions": [[1.406405, 1.371488, -0.254681], [1.381514, 1.382633, 8.055112], [1.385769, 1.370644, 16.094051], [4.141488, 1.381298, 8.055001], [4.143826, 1.378264, 16.125566], [1.356141, 4.14295, -0.264623], [1.382831, 4.142702, 8.055135], [1.375259, 4.130207, 16.095015], [4.142805, 4.141367, 8.055024], [4.138523, 4.13794, 16.115973], [5.610006, 5.531512, 2.007863], [0.000131, 5.523964, 10.062964], [0.038282, 5.511175, 18.115995], [2.688301, 2.777989, 2.041141], [2.762267, 2.761964, 10.074706], [2.717524, 2.764508, 18.12577], [1.372211, 1.386118, 4.061982], [1.379568, 1.380702, 12.082535], [1.258757, 1.496791, 20.196164], [4.148689, 1.384957, 4.00529], [4.143593, 1.379367, 12.082646], [3.969723, 1.193362, 20.116263], [1.373718, 4.159862, 4.065707], [1.380885, 4.144633, 12.082558], [1.589135, 4.334382, 20.288673], [4.147176, 4.161415, 4.008077], [4.14491, 4.143298, 12.082669], [4.301923, 3.981308, 20.06546], [-0.014349, 0.006076, 6.053964], [0.000347, 3.6e-05, 14.10224], [2.772489, 2.766548, 6.051625], [2.76221, 2.762036, 14.090498], [2.893336, 2.739576, 22.082204], [-0.031834, 0.025431, 0.106742], [0.000159, 0.0, 8.055068], [0.00149, -0.006675, 16.102834], [2.762159, 2.762, 8.055068], [2.758062, 2.756956, 16.103078], [0.005804, 0.009721, 4.0999], [0.000239, 0.0, 12.082602], [-0.016303, -0.017477, 20.144577], [2.757023, 2.77226, 3.96302], [2.762239, 2.762, 12.082602], [2.765773, 2.749981, 20.143236], [2.769521, 5.542584, 2.00419], [2.76221, 5.523989, 10.068848], [2.760103, 5.509068, 18.089832], [-0.012944, 2.781702, 2.006153], [0.000187, 2.761989, 10.068822], [-0.00427, 2.737551, 18.08632], [2.762862, 0.00481, 6.046766], [2.762267, 1.1e-05, 14.096356], [-0.00169, 2.767136, 6.046912], [0.00029, 2.762011, 14.096382], [0.01959, 2.744122, 22.261631], [1.505355, 1.263349, 23.963483], [1.249539, 1.516124, 31.572817], [1.25257, 1.51222, 39.344758], [4.154764, 1.354352, 24.314157], [4.011539, 1.245876, 32.150435], [4.014127, 1.244717, 39.912575], [4.187734, 1.443918, 0.014806], [1.440965, 4.164373, 23.96933], [1.513335, 4.278124, 31.572817], [1.511688, 4.272644, 39.341824], [4.105012, 4.185655, 24.296869], [4.275335, 4.007876, 32.150435], [4.273963, 4.006176, 39.911452], [4.104699, 4.200131, 0.000675], [0.323969, 0.038662, 26.065937], [0.384688, 0.051706, 33.803664], [0.370754, 0.045168, 41.551416], [2.431985, 2.778334, 26.062503], [2.378186, 2.813706, 33.803664], [2.398337, 2.814661, 41.563727], [1.223411, 1.552627, 28.247094], [1.249539, 1.516124, 36.03451], [1.191832, 1.560539, 43.741222], [3.984996, 1.219206, 27.730862], [4.011539, 1.245876, 35.456893], [3.966708, 1.187372, 43.254358], [1.558479, 4.320402, 28.247159], [1.513335, 4.278124, 36.03451], [1.564428, 4.329421, 43.751426], [4.328986, 3.964424, 27.703552], [4.275335, 4.007876, 35.456893], [4.329332, 3.956554, 43.263516], [5.340342, 5.508976, 22.084855], [5.149521, 5.466839, 29.92524], [5.140186, 5.472294, 37.687739], [5.251617, 5.515322, 45.4227], [3.141623, 2.716248, 29.927347], [3.146688, 2.710294, 37.687739], [3.060897, 2.719976, 45.419585], [0.037639, -0.024873, 24.123925], [0.000437, 0.0, 31.861626], [-0.00242, -0.004143, 39.616919], [2.756993, 2.739126, 24.118574], [2.762437, 2.762, 31.861626], [2.766656, 2.758202, 39.620967], [2.764954, 2.789514, 0.062867], [-0.008073, 0.011356, 27.987479], [0.000437, 0.0, 35.745701], [0.018965, -0.012025, 43.476429], [2.780141, 2.772662, 27.986724], [2.762437, 2.762, 35.745701], [2.745799, 2.751772, 43.504323], [2.760394, 5.461556, 26.055318], [2.792848, 5.404429, 33.803664], [2.790662, 5.389141, 41.557745], [5.519148, 2.691962, 25.995515], [5.494026, 2.642429, 33.803664], [5.500186, 2.628396, 41.558348], [2.790405, -0.024375, 22.40757], [2.733645, 0.133786, 29.922877], [2.732026, 0.119571, 37.687739], [2.767296, 0.074682, 45.43357], [0.033381, 2.892724, 29.907466], [0.030848, 2.881571, 37.687739], [-0.022348, 2.821081, 45.433748]]}}, "run_times": ["r²SCAN relaxation of a strained layer in the DFT code, 4 runs (20 atoms): 36 to 95 s each on 16 vCPUs (AMD EPYC, Intel Xeon).", "r²SCAN bands and permittivity of a strained layer in the DFT code (20 atoms): 442 s on 16 vCPUs (AMD EPYC).", "r²SCAN, HSE06, dielectric-dependent hybrid and spin–orbit levels of a strained layer in the DFT code, 2 runs (20 atoms): 107 to 186 s each on 16 vCPUs (AMD EPYC).", "r²SCAN bands and permittivity of a strained layer in the DFT code (20 atoms): 72 s on 16 vCPUs (AMD EPYC).", "r²SCAN relaxation of the superlattice (120 atoms): 223 s on 16 vCPUs (AMD EPYC)."]}